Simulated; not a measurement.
{"formula": "VB", "space_group": "Cmcm", "property": "dilute substitutional solute", "of": {"solute": "Mo"}, "method": {"name": "r²SCAN supercell, relaxed in a fixed cell and corrected for its strain", "program": "dft", "known_error": "In pure non-magnetic metals, plain r²SCAN missed 22 measured heats of solution by 0.13 eV on average and up to 0.5, 32 changes of volume by 0.6 Å³ and up to 3.8, with transition metals' the worst, and 18 bindings with a vacancy by 0.07 eV and up to 0.2, and all three heats at saturation were 0.3 to 0.7 eV too high; no compound was checked."}, "notes": ["One atom of Mo took the place of one of V or B in a supercell of 96 atoms that repeats every 10.0 Å, and the atoms were relaxed in the fixed cell. Each of two unlike sites was calculated.", "No site between the atoms was calculated. Each relaxation kept its starting symmetry, so a lower form with less would have been missed. Zero-point motion and the entropy of vibrations are left out."], "structure": {"cell": {"a": 3.031, "b": 8.004, "c": 2.957}, "sites": [["V", "4c", 0, 0.1476, 0.25], ["B", "4c", 0, 0.4373, 0.25]], "relaxed_in": "r²SCAN", "starting_structure": "a measured one from the Crystallography Open Database"}, "values": {"replaces": "V", "heat_of_solution_from_its_element_eV": -0.49, "chemical_potential_of_the_replaced_atom_for_that_heat_from_its_element_eV": -1.21, "heat_of_solution_at_saturation_eV": 0.0, "change_of_volume_Å3_per_solute_atom": 2.9}, "ground_state": {"method": "r²SCAN", "program": "dft", "energy_above_hull_meV_per_atom": 0, "magnetic_order": "none"}, "notes_on_the_results": {"notes": ["Its heat of solution on V is −0.49 eV, counted from bcc Mo (space group Im-3m), so dissolving it gives off heat. That is for the growth of the host that favours the solute most, with a chemical potential, counted from the element at 0 K, of −1.21 eV for V, in equilibrium with solid V₅B₆ from the Materials Project. It would be 6.53 eV on B, in the growth that favours each. So those differences aren't site preferences. In a growth in which the host is poorest in V, the Mo prefers the site of V to that of B by 7.92 eV. In a growth in which the host is poorest in B, the Mo prefers the site of V to that of B by 6.13 eV. At saturation the heat on V is 0.00 eV, with chemical potentials, counted from the elements at 0 K, of −0.14 eV for Mo and −0.86 eV for V, in equilibrium with solid V₃MoB₄ (structure by analogy). That heat depends on how stable solid V₃MoB₄ really is, for which only a predicted structure was used. With little or no cost even then, it may dissolve far beyond the dilute limit, or form a compound that isn't listed.", "Relaxing moves the nearest atoms: 7 B by 0.03 Å outwards on average. By the cell's stress and the host's bulk modulus, each atom of Mo would swell the crystal by 2.9 Å³, or 33% of a mean atom's volume. The Mo has next to no moment."]}, "run_times": {"this_property": ["Choice of a supercell: 3 s on 16 vCPUs (AMD EPYC).", "r²SCAN single point, 7 runs: from 20 s (4 atoms, 4,608 k-points) to 4.0 min (96 atoms, 192 k-points) on 16 vCPUs (AMD EPYC), summing to 12 min.", "r²SCAN relaxation in a fixed cell, 4 runs (96 atoms, 3×3×3 k-mesh): from 68 s (5 steps) to 2.2 min (7 steps) on 16 vCPUs (AMD EPYC), summing to 5.8 min.", "Together these used 4.7 vCPU-hours.", "Its runs, timed or not, include those on the perfect crystal, but not any shared ones behind its elements' energies and its competing phases."]}}